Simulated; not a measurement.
{"formula": "BaP4Te2", "space_group": "Pnma", "property": "large polarons", "method": {"name": "r²SCAN+rVV10, by Fröhlich's model and Feynman's solution of it, from the band masses, the Born charges and the vibrations at Γ, with the response to a field in r²SCAN", "program": "dft", "known_error": "In our tests on six simple semiconductors and halides, the electrons' coupling lay within 20% of the value that follows from measurements in five (listed by Devreese, arXiv:cond-mat/0004497) and was half of it in CuCl (whose measured phonon we took from memory), and holes, edges of d or f bands and compounds of Pb, Bi or Po weren't tested."}, "notes": ["Spin–orbit coupling is left out. Where an edge is made of the levels of Te, other than s levels, it can change that carrier's mass severalfold, and the other values change with the mass.", "Masses are in electron masses, at the polar phonons' energy from each band edge, and α is the Fröhlich coupling. The model leaves out short-range forces, which can trap a carrier whatever its α.", "Here k is in the reciprocal vectors of the cell that is given.", "The remaining notes are on the crystal's structure and ground state.", "The gap in r²SCAN+rVV10 is typically 20 to 30% too narrow, by our tests."], "caution": "Some of these results are doubtful; see the notes after them.", "values": {"electron_frohlich_coupling": 0.816, "electron_polaron_binding_meV": 10, "electron_polaron_mass_m_e": 0.62, "hole_frohlich_coupling": 0.927, "hole_polaron_binding_meV": 12, "hole_polaron_mass_m_e": 0.73, "mean_longitudinal_polar_phonon_meV": 13}, "structure": {"cell": {"a": 16.564, "b": 6.498, "c": 7.095}, "sites": [["Ba", "4c", 0.1621, 0.25, 0.1003], ["P", "4c", 0.0967, 0.25, 0.6659], ["P", "4c", 0.3785, 0.25, 0.1206], ["P", "8d", 0.0651, 0.0063, 0.4619], ["Te", "4c", 0.2473, 0.25, 0.5952], ["Te", "4c", 0.4373, 0.25, 0.4404]], "relaxed_in": "r²SCAN+rVV10", "starting_structure": "a measured one from the Crystallography Open Database"}, "ground_state": {"method": "r²SCAN+rVV10", "program": "dft", "energy_above_hull_meV_per_atom": 0, "magnetic_order": "none"}, "notes_on_the_results": {"notes": ["ε∞ is 9.86 and ε₀ is 14.7, and 1/ε∞ − 1/ε₀, as a mean over directions, is 0.0330. The longitudinal polar modes that screen most lie between 8 and 19 meV.", "Electrons, at Γ: the conductivity mass is 0.53, and α uses ⟨√m⟩² = 0.55. Summed over the polar modes, α is 0.82, and with a mean phonon of 13 meV the length √(ħ/2mω) is 23.5 Å. The polaron is bound by 10.4 meV, and its mass is 0.62.", "Holes, at a point near k = (0, 0.06, 0.21): the conductivity mass is 0.57, and α uses ⟨√m⟩² = 0.74. Summed over the polar modes, α is 0.93, and with a mean phonon of 13 meV the length √(ħ/2mω) is 20.2 Å. The polaron is bound by 11.8 meV, and its mass is 0.73. With the band's anisotropy, the coupling is taken to add to the polaron's mass as α = 1.30 would in a round band. By direction and band, the masses run from about 0.33 to 7.5 or more, so one mass stands for them only roughly.", "With so narrow a calculated gap, ε∞ and a light band's mass can be far off, and the polarons' values with them."]}, "run_times": {"this_property": ["r²SCAN+rVV10 finite-difference Γ-point phonons with their ground state (28 atoms, 32 k-points): 6.2 min on 16 vCPUs (AMD EPYC).", "r²SCAN DFPT permittivity and Born charges with their ground state (28 atoms, 32 k-points, further k-points of its own for the field's response): 3.5 min on 16 vCPUs (AMD EPYC).", "r²SCAN+rVV10 single point with band energies, 2 runs (28 atoms, 18 k-points): 34 s (bands at 56 k-points) and 70 s (bands at 203 k-points) on 16 vCPUs (AMD EPYC).", "Together these used 3.0 vCPU-hours."]}}